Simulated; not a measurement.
{"material": "amorphous In₃₄Zn₃₄Ga₃₂ oxide", "family": "amorphous oxide semiconductors", "design": {"base": "Zn", "second": "Ga", "second_percent": 32, "third": "In", "third_percent": 34, "fourth": null, "fourth_percent": 0}, "nominal_atomic_percent": {"Ga": 13.73, "In": 14.59, "O": 57.08, "Zn": 14.59}, "method": "One cell of this glass, which learned potentials quenched from the melt and DFT then relaxed. One cell's values scatter about the glass's. Springs kept the hot anions from pairing. So fast a quench leaves more disorder than a real glass has, and the composition may really crystallise or unmix. VASP then calculated the cells in r²SCAN+rVV10 at one k-point, without spin. A cell counts as relaxed if no force is over 0.15 eV/Å. A learned potential proposes how the ions follow a strain or a field, and directions in which it slides are pinned. That can leave one cell's modulus a fifth too high. The moduli are Voigt's averages, an upper bound. Neighbours are counted within 1.32 times the cation's usual distance to its three nearest anions, and their means are over the cations. The mean bond length averages each kind of bond's median. The formation energy is from the elements' crystals and molecules, whose runs had their own cutoff and k-meshes, with no correction. The electrons' responses are plain r²SCAN's. ε∞ is from our DFT code, by perturbation theory on a 3×3×3 mesh, with the cells as VASP had relaxed them. The ions' part of κ is VASP's, with Born charges from a finite field at one k-point. The spectrum is VASP's, of independent electrons on a 3×3×3 mesh, with the empty bands raised by HSE06's shift. Tauc's line is fitted where α is 30,000 to 200,000 per cm, and no gap is given where it ends well below the cells' lowest transitions. The index is at 633 nm, from our DFT code's ε∞, with that spectrum's dispersion.", "check_against_measurements": {"summary": "Against measurements on dense films and bulk glasses of oxides and oxynitrides, this method's mean error, and its root-mean-square error in a change, were: density 1% low and 5% (45 cases); Young's modulus 18% low and 21% (29 cases); index 1% high and 3% (34 cases); dielectric constant κ 3% low and 37% (76 cases); Tauc gap 13% low and 23% (31 cases, and 1 with no value). Over amorphous materials of all sorts, they were 1% high and 2% for 50 bond lengths, and 1% high and 13% for 53 coordination numbers. No formation energy or thermal conductivity was compared. Those cases had ε∞ from VASP's finite field at one k-point, so the index and κ with our DFT code's ε∞ haven't been compared with measurements.", "properties": {"density": {"bar": "met", "least_change_taken_as_resolved": "12%"}, "Young's modulus": {"bar": "missed, with an error in a change of 21% (23% among films), against a bar of 11% and 64% for predicting no change", "least_change_taken_as_resolved": "26%"}, "refractive index": {"bar": "missed, with an error in a change of 4.1% among films, against a bar of 3.5% and 19% for predicting no change", "least_change_taken_as_resolved": "7%"}, "dielectric constant κ": {"bar": "missed, with an error in a change of 37% (45% among films), against a bar of 15% and 90% for predicting no change", "least_change_taken_as_resolved": "57%"}, "mean bond length": {"bar": "missed, with an error in a change of 2.7% among films, against a bar of 2% and 22% for predicting no change", "least_change_taken_as_resolved": "4%"}, "mean coordination number": {"bar": "missed, with an error in a change of 13% (15% among films), against a bar of 10% and 69% for predicting no change", "least_change_taken_as_resolved": "17%"}}}, "atoms_in_the_cell": {"Ga": 14, "In": 14, "O": 57, "Zn": 15}, "density_g_per_cm3": 6.016, "youngs_modulus_gpa": 114.147, "mean_coordination": 4.791, "mean_bond_length_angstrom": 2.027, "formation_energy_ev_per_atom": -1.787, "static_dielectric_constant": 13.704, "refractive_index": 2.102, "bulk_modulus_gpa": 104.596, "shear_modulus_gpa": 43.299, "electronic_dielectric_constant": 4.184, "hse06_gap_between_levels_at_gamma_ev": 2.351, "failures": [], "structure_from_the_learned_potential": {"cubic_cell_side_angstrom": 10.781, "positions_angstrom": {"Ga": [[4.78, 8.406, 7.982], [4.921, 2.795, 2.725], [4.458, 7.137, 2.681], [5.177, 5.422, 8.187], [9.669, 9.251, 9.449], [2.775, 6.566, 10.38], [3.887, 1.774, 5.523], [1.297, 2.922, 3.898], [0.527, 0.56, 5.424], [8.347, 8.915, 1.54], [1.844, 8.825, 8.745], [8.055, 0.099, 4.147], [5.006, 10.381, 3.471], [2.193, 4.982, 2.267]], "In": [[9.109, 3.081, 4.203], [8.878, 1.761, 9.979], [1.967, 8.431, 4.137], [8.028, 5.591, 5.944], [10.464, 4.316, 0.591], [10.696, 0.527, 1.856], [7.23, 5.711, 2.197], [10.098, 3.259, 7.333], [2.711, 9.637, 1.117], [5.27, 3.564, 10.708], [4.381, 5.225, 5.131], [5.65, 0.216, 0.172], [6.6, 2.689, 7.045], [2.268, 4.335, 8.512]], "O": [[5.672, 6.792, 1.293], [8.946, 10.407, 2.435], [9.707, 3.683, 9.393], [8.382, 3.559, 6.165], [1.167, 9.625, 5.604], [1.153, 5.617, 9.951], [8.489, 5.123, 0.599], [2.286, 10.549, 8.568], [3.375, 6.941, 4.274], [8.68, 6.138, 8.052], [10.27, 0.166, 10.005], [7.065, 9.439, 0.357], [4.373, 9.376, 10.744], [6.961, 1.817, 0.024], [0.034, 1.328, 7.074], [2.12, 1.749, 5.089], [8.322, 7.52, 2.728], [6.671, 9.667, 3.761], [4.273, 1.737, 10.261], [2.399, 4.544, 4.097], [3.621, 5.088, 7.109], [0.637, 4.974, 7.293], [3.935, 5.152, 9.76], [7.684, 1.829, 3.538], [5.039, 0.979, 2.247], [5.818, 8.293, 6.405], [8.345, 9.465, 8.242], [3.693, 3.599, 1.551], [1.837, 0.696, 1.2], [1.165, 3.415, 2.003], [6.349, 4.134, 8.994], [4.546, 2.131, 7.203], [4.76, 3.11, 4.513], [5.91, 7.112, 8.827], [0.055, 3.773, 5.035], [6.298, 3.743, 1.863], [6.094, 4.986, 6.5], [8.398, 7.607, 5.726], [1.668, 2.661, 9.513], [3.916, 9.018, 2.81], [1.801, 8.216, 10.578], [0.121, 8.31, 8.286], [8.229, 1.812, 8.068], [5.213, 10.169, 8.254], [8.538, 5.072, 3.83], [1.025, 9.087, 2.372], [9.609, 2.318, 1.135], [7.067, 0.81, 5.876], [0.376, 5.908, 1.97], [10.746, 1.477, 3.794], [3.186, 7.602, 8.461], [9.59, 8.316, 0.239], [5.827, 6.305, 3.863], [0.337, 7.09, 4.78], [4.338, 0.044, 5.1], [9.436, 10.404, 5.347], [3.026, 6.449, 1.505]], "Zn": [[8.09, 4.984, 9.509], [0.891, 1.012, 8.845], [0.388, 7.657, 1.123], [7.71, 2.332, 1.721], [5.783, 10.294, 6.375], [5.83, 8.011, 10.652], [2.536, 2.313, 0.482], [1.075, 5.424, 5.415], [10.163, 8.574, 5.783], [9.879, 6.506, 3.385], [8.58, 0.204, 7.057], [10.616, 6.341, 8.501], [6.803, 7.909, 4.58], [3.915, 0.814, 8.557], [7.542, 7.845, 7.628]]}}, "structure_relaxed_by_dft": {"cubic_cell_side_angstrom": 10.73, "positions_angstrom": {"Ga": [[4.752, 8.427, 8.058], [4.918, 2.783, 2.698], [4.434, 7.103, 2.662], [5.153, 5.398, 8.14], [9.58, 9.211, 9.431], [2.766, 6.6, 10.289], [3.899, 1.789, 5.472], [1.307, 2.9, 3.856], [0.553, 0.541, 5.408], [8.283, 8.873, 1.557], [1.783, 8.799, 8.642], [8.032, 0.08, 4.191], [4.997, 10.357, 3.421], [2.204, 4.979, 2.231]], "In": [[9.081, 3.067, 4.109], [8.853, 1.807, 9.969], [1.963, 8.415, 4.143], [8.014, 5.558, 5.905], [10.393, 4.317, 0.629], [10.654, 0.5, 1.832], [7.211, 5.635, 2.203], [10.053, 3.255, 7.291], [2.706, 9.581, 1.089], [5.256, 3.54, 10.657], [4.366, 5.206, 5.103], [5.613, 0.101, 10.568], [6.597, 2.692, 7.015], [2.259, 4.337, 8.47]], "O": [[5.623, 6.624, 1.287], [8.87, 10.393, 2.415], [9.699, 3.703, 9.373], [8.358, 3.527, 6.093], [1.254, 9.582, 5.667], [1.143, 5.614, 9.907], [8.479, 5.204, 0.581], [2.266, 10.514, 8.481], [3.339, 6.899, 4.242], [8.637, 6.108, 8.003], [10.214, 0.167, 10.01], [7.011, 9.341, 0.339], [4.333, 9.168, 10.641], [6.916, 1.709, 10.706], [0.023, 1.317, 7.048], [2.123, 1.75, 5.082], [8.249, 7.486, 2.749], [6.645, 9.618, 3.761], [4.244, 1.732, 10.194], [2.416, 4.51, 4.058], [3.592, 5.082, 7.055], [0.636, 4.956, 7.248], [3.922, 5.138, 9.708], [7.614, 1.801, 3.587], [5.021, 0.987, 2.193], [5.727, 8.299, 6.433], [8.243, 9.455, 8.24], [3.691, 3.637, 1.542], [1.843, 0.69, 1.173], [1.172, 3.389, 1.95], [6.33, 4.092, 8.944], [4.534, 2.18, 7.157], [4.79, 3.121, 4.49], [5.893, 7.072, 8.798], [0.061, 3.76, 4.985], [6.328, 3.672, 1.82], [6.083, 4.974, 6.468], [8.348, 7.582, 5.726], [1.698, 2.638, 9.435], [3.914, 8.979, 2.777], [1.709, 8.235, 10.481], [0.05, 8.289, 8.161], [8.233, 1.854, 8.051], [5.211, 10.22, 8.329], [8.527, 5.056, 3.804], [1.012, 9.07, 2.376], [9.514, 2.323, 1.205], [7.059, 0.802, 5.907], [0.378, 5.882, 2.006], [10.708, 1.443, 3.769], [3.143, 7.567, 8.415], [9.528, 8.257, 0.255], [5.81, 6.277, 3.864], [0.346, 7.082, 4.813], [4.33, 0.049, 5.075], [9.436, 10.313, 5.352], [2.979, 6.494, 1.467]], "Zn": [[8.043, 4.975, 9.467], [0.86, 1.009, 8.828], [0.387, 7.612, 1.129], [7.559, 2.027, 1.737], [5.752, 10.26, 6.371], [5.849, 7.854, 10.642], [2.531, 2.323, 0.487], [1.101, 5.398, 5.373], [10.17, 8.508, 5.939], [9.838, 6.544, 3.41], [8.606, 0.233, 7.061], [10.545, 6.291, 8.495], [6.776, 7.877, 4.567], [3.795, 0.934, 8.459], [7.484, 7.816, 7.592]]}}, "run_times": ["r²SCAN response to a field in our DFT code, 4 runs (98 to 100 atoms): 26 to 28 s each on one H100."]}